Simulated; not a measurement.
{"formula": "La2CdO4", "space_group": "C2/m", "property": "electric field gradients and quadrupole couplings", "method": {"name": "r²SCAN", "program": "dft", "known_error": "In our tests on 74 crystals, 83 quadrupole couplings of various elements lay typically 10% from the measured ones, and within 25% four times in five, though small ones can be far off."}, "notes": ["The gradients are for atoms at rest. Vzz is the tensor's principal value of largest size. A coupling is the size of eQVzz/h, for the isotope's tabulated quadrupole moment Q (Stone, IAEA, INDC(NDS)-0833, 2021). A site's number counts its element's sites in the structure's order.", "The remaining notes are on the crystal's structure and ground state.", "The gap in r²SCAN is typically 20 to 30% too narrow, by our tests."], "structure": {"cell": {"a": 14.32, "b": 3.829, "c": 10.565, "beta": 121.81}, "sites": [["La", "4i", 0.1134, 0, 0.4552], ["La", "4i", 0.3428, 0, 0.1879], ["Cd", "4i", 0.352, 0, 0.7925], ["O", "4i", 0.0812, 0, 0.6532], ["O", "4i", 0.2548, 0, 0.3664], ["O", "4i", 0.295, 0, 0.9353], ["O", "4i", 0.4568, 0, 0.7125]], "relaxed_in": "r²SCAN", "starting_structure": "a calculated one, made by putting other elements into a structure from the Materials Project or the Crystallography Open Database and relaxing it with the learned potential PET-OMat"}, "values": {"sites": {"La1": {"Vzz_1e21_V_per_m2": -5.74, "asymmetry": 0.77, "Vzz_axis": "towards a neighbouring O", "isotope": "139La", "quadrupole_coupling_size_MHz": 28.6, "highest_NQR_line_MHz": 5.74}, "La2": {"Vzz_1e21_V_per_m2": 13.5, "asymmetry": 0.37, "Vzz_axis": "at 58° to its shortest bond (to O)", "isotope": "139La", "quadrupole_coupling_size_MHz": 67.3, "highest_NQR_line_MHz": 14.2}, "Cd": {"Vzz_1e21_V_per_m2": -25.7, "asymmetry": 0.16}, "O1": {"Vzz_1e21_V_per_m2": 0.69, "asymmetry": 0.7, "isotope": "17O", "quadrupole_coupling_size_MHz": 0.425, "highest_NQR_line_MHz": 0.118}, "O2": {"Vzz_1e21_V_per_m2": -3.17, "asymmetry": 0.08, "isotope": "17O", "quadrupole_coupling_size_MHz": 1.96, "highest_NQR_line_MHz": 0.588}, "O3": {"Vzz_1e21_V_per_m2": 7.17, "asymmetry": 0.16, "isotope": "17O", "quadrupole_coupling_size_MHz": 4.44, "highest_NQR_line_MHz": 1.32}, "O4": {"Vzz_1e21_V_per_m2": 6.69, "asymmetry": 0.18, "isotope": "17O", "quadrupole_coupling_size_MHz": 4.14, "highest_NQR_line_MHz": 1.23}}}, "ground_state": {"method": "r²SCAN", "program": "dft", "energy_above_hull_meV_per_atom": 41, "magnetic_order": "none"}, "run_times": {"this_property": ["r²SCAN single point with electric field gradients (14 atoms, 160 k-points): 51 s on 4 vCPUs (Intel Xeon)."]}}